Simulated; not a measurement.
{"formula": "Na2FeU2(C2O4)6·4H2O", "space_group": "P-1", "property": "magnetic ground state among collinear orders", "method": {"name": "r²SCAN+U (U = 2.5 eV on Fe and 1 eV on uranium)", "program": "dft", "known_error": "On oxides and halides with a U in our tests, it told rightly whether a magnet has a net moment or is an antiferromagnet in 158 of 184, missed measured ordered moments by 0.3 μB on average, and gave an order to 10 of 11 that really have none."}, "notes": ["The moments are spins alone, and a site's is that within a sphere whose radius is about 0.4 of its atom's shortest bond.", "The values with spin–orbit coupling rest on a further run, with no atom moved and the spins started along c. All the others leave it out. A small change in an actinide's spin doesn't show that the coupling matters little.", "The moments on uranium are the spins alone, without the orbital moment, which opposes the spin and is usually as large or larger. The real moments on uranium, and their order, may be quite different, or they may vanish.", "In our tests on oxides, the gap in r²SCAN with a U missed measured ones by 0.5 eV on average, and was about as often too wide as too narrow."], "caution": "Some of these results are doubtful; see the notes after them.", "values": {"magnetic_order": "ferromagnetic", "kind_of_order_is_decided_in_this_method": false, "net_moment_μB_per_formula_unit": 8.0, "magnetisation_T": 0.16, "site_moments_μB": {"Fe": 3.54, "U": 1.74}, "with_spin_orbit": {"sizes_of_spin_moments_μB": {"Fe": 3.54, "U": 1.65}, "net_spin_moment_μB_per_formula_unit": 7.81}, "without_it_on_the_same_k_points": {"sizes_of_spin_moments_μB": {"Fe": 3.54, "U": 1.74}, "net_spin_moment_μB_per_formula_unit": 8.0}, "list_of_orders": [{"order": "spins opposed in all of the Fe–U pairs at 5.47 Å, none at 5.86 Å, all at 6.09 Å and none of the U–U pairs at 7.49 Å", "energy_meV_per_magnetic_atom": -0.2}, {"order": "spins opposed in none of the Fe–U pairs at 5.47 Å, all at 5.86 Å, none at 6.09 Å and none of the U–U pairs at 7.49 Å", "energy_meV_per_magnetic_atom": -0.2}, {"order": "spins opposed in all of the Fe–U pairs at 5.47 Å, all at 5.86 Å, none at 6.09 Å and none of the U–U pairs at 7.49 Å", "energy_meV_per_magnetic_atom": -0.1}, {"order": "Fe opposed to U (spins opposed in all of the Fe–U pairs at 5.47 Å, all at 5.86 Å, all at 6.09 Å and none of the U–U pairs at 7.49 Å)", "energy_meV_per_magnetic_atom": 0.0}, {"order": "parallel spins", "energy_meV_per_magnetic_atom": 0}]}, "structure": {"cell": {"a": 6.466, "b": 7.844, "c": 12.797, "alpha": 75.95, "beta": 84.95, "gamma": 68.62}, "sites": [["Na", "2i", 0.2525, 0.8333, 0.2883], ["Fe", "1a", 0, 0, 0], ["U", "2i", 0.2651, 0.3361, 0.3026], ["H", "2i", 0.1573, 0.1999, 0.8241], ["H", "2i", 0.2468, 0.9889, 0.8126], ["H", "2i", 0.325, 0.0524, 0.0995], ["H", "2i", 0.4238, 0.8481, 0.0766], ["C", "2i", 0.0257, 0.5905, 0.4787], ["C", "2i", 0.1883, 0.7541, 0.7266], ["C", "2i", 0.1999, 0.5859, 0.0576], ["C", "2i", 0.2817, 0.5478, 0.72], ["C", "2i", 0.308, 0.3835, 0.0412], ["C", "2i", 0.473, 0.9311, 0.4748], ["O", "2i", 0.0185, 0.1679, 0.2719], ["O", "2i", 0.043, 0.2861, 0.4681], ["O", "2i", 0.1353, 0.5989, 0.3925], ["O", "2i", 0.1374, 0.7204, 0.9788], ["O", "2i", 0.1445, 0.468, 0.7243], ["O", "2i", 0.1905, 0.0708, 0.8637], ["O", "2i", 0.1825, 0.5973, 0.1555], ["O", "2i", 0.2897, 0.9408, 0.0998], ["O", "2i", 0.3313, 0.2585, 0.1298], ["O", "2i", 0.328, 0.8293, 0.7309], ["O", "2i", 0.3627, 0.3543, 0.9511], ["O", "2i", 0.3879, 0.9971, 0.3819], ["O", "2i", 0.4845, 0.2328, 0.4715], ["O", "2i", 0.4884, 0.4763, 0.7113]], "relaxed_in": "r²SCAN+U (U = 2.5 eV on Fe and 1 eV on uranium)", "starting_structure": "a measured one from the Crystallography Open Database"}, "ground_state": {"method": "r²SCAN+U", "program": "dft", "energy_above_hull_meV_per_atom": 45}, "notes_on_the_results": {"notes": ["By their coarse meshes of k-points, the list's energies can be several meV off.", "The lowest orders that were compared lie within 1 meV per magnetic atom of each other, so in this method the crystal would order only below about 10 K, if at all, unless other pairs of spins couple more strongly.", "The magnetic order is undecided, since the lowest states are too close to rank with confidence. One of them has opposed spins and no net moment, and the values are for another.", "No state is clearly lower than this one, of those found from 18 collinear starts. The list's distances and energies, per Fe or U atom, are from rougher runs with fewer k-points, on the structure relaxed from parallel spins. With the full k-points, and relaxed only where that promised a gain, the best other state lies 0.2 meV per Fe or U atom lower. That is so slight that parallel spins are shown by convention. The list leaves out further states, from −0.1 up.", "The electrons with a U may settle in several states, and this is the lowest that a search found in this cell."]}}